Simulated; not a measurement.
{"formula": "Fe2CoGe", "space_group": "F-43m", "property": "magnetic ground state among collinear orders", "method": {"name": "r²SCAN", "program": "our DFT code", "known_error": "On metals of V to Ni other than oxides and halides in our tests, it told rightly whether a magnet has a net moment or is an antiferromagnet in 82 of 96, made strong magnets' net moments 14% too large on average, and gave moments to 13 of 22 that have no magnetic order. Its competing phases and elements may have used one too. Put on one zero, their energies agreed within 0.13 meV per atom in nine of ten, but about one magnetic run in fifty ended in another state."}, "notes": ["The moments are spins alone, and a site's is that within a sphere whose radius is about 0.4 of its atom's shortest bond.", "A label such as Fe1 counts that element's sites, in the structure's order.", "Moments that are too large can reverse the polarisation's sign, as they do in iron.", "r²SCAN puts the magnetic metals Cr, Fe and Co too low in energy beside many of their compounds, so one that has been made can seem unstable, most of all where that element is among its competing phases.", "In our tests r²SCAN made most magnetic metals' net moments too large, a few by over half. A weak moment can be several times too large, and even a large one may not be real."], "caution": "Some of these results are doubtful; see the notes after them.", "values": {"magnetic_order": "ferromagnetic", "kind_of_order_is_decided_in_this_method": true, "net_moment_μB_per_formula_unit": 5.88, "magnetisation_T": 1.49, "site_moments_μB": {"Fe1": 2.02, "Fe2": 2.84, "Co": 1.34, "Ge": -0.05}, "spin_polarisation_at_fermi_level_percent": -40, "list_of_orders": [{"order": "parallel spins", "energy_meV_per_magnetic_atom": 0}, {"order": "spins opposed in 1/4 of the Fe1–Fe2 pairs at 2.47 Å and 1/3 of the Co–Fe1 pairs at 2.85 Å", "energy_meV_per_magnetic_atom": 91}, {"order": "spins opposed in 1/4 of the Fe1–Fe2 pairs at 2.47 Å and half of the Co–Fe1 pairs at 2.85 Å", "energy_meV_per_magnetic_atom": 107}, {"order": "spins opposed in all of the Fe1–Fe2 pairs at 2.47 Å and all of the Co–Fe1 pairs at 2.85 Å (1.0 μB on Co)", "energy_meV_per_magnetic_atom": 313}]}, "measured": ["Measured: saturation moment per atom 1.35 μB (polycrystal, 5 K, SQUID magnetometry at 5 T).", "Measured: saturation moment per atom 1.25 μB (polycrystal, 5 K, SQUID magnetometry at 5 T)."], "structure": {"cell": {"a": 5.692}, "sites": [["Fe", "4a", 0, 0, 0], ["Fe", "4c", 0.25, 0.25, 0.25], ["Co", "4b", 0.5, 0.5, 0.5], ["Ge", "4d", 0.75, 0.75, 0.75]], "relaxed_in": "r²SCAN", "starting_structure": "a calculated one from the Materials Cloud three-dimensional crystals database, as copied in the data set Massive Atomic Diversity"}, "ground_state": {"method": "r²SCAN", "program": "our DFT code", "energy_above_hull_meV_per_atom": 47}, "repeats": [{"of": "relaxation and ground state", "report": ["VASP relaxed Fe₂CoGe again in r²SCAN, from our DFT code's structure but with its own starting spins, with VASP's own PAW files and energies of the elements. Our DFT code's values are in brackets.", "It has space group F-43m, with a = 5.688 Å (5.692 Å).", "Formation energy: −0.095 eV per atom (−0.093).", "Volume: 11.50 Å³ per atom (11.52).", "Gap: 0.00 eV (0.00).", "Net moment: 5.84 μB per formula unit (5.88).", "Largest site moment: 2.84 μB (2.84).", "Magnetism: ferromagnetic, with a net moment of 5.84 μB per formula unit (μ₀M = 1.478 T). The moments within atomic spheres, whose radii are about 0.4 of each atom's shortest bond and so grow with it, are Fe1 1.99, Fe2 2.84, Co 1.32, Ge −0.05 μB.", "This is the lowest state found from 17 collinear starts. On the structure relaxed from parallel spins, rougher runs with fewer k-points give the states these energies in meV per Fe or Co atom, by the share of pairs that are opposed: parallel, 0; 1/4 of Fe1–Fe2 at 2.47 Å, 1/4 of Co–Fe2 at 2.47 Å and 1/3 of Co–Fe1 at 2.85 Å, +90; 1/4 of Fe1–Fe2 at 2.47 Å, 1/4 of Co–Fe2 at 2.47 Å and half of Co–Fe1 at 2.85 Å, +105; all of Fe1–Fe2 at 2.47 Å, none of Co–Fe2 at 2.47 Å and all of Co–Fe1 at 2.85 Å (1.0 μB on Co), +311. With each relaxed and with the full k-points, the best other state of short period lies 98 meV per Fe or Co atom higher. An order that turns over less often, as with two layers up and two down, lies closer to parallel spins, at +79 meV per Fe or Co atom with the full k-points, but isn't counted as the best other state. The list leaves out further states, from +185 up."], "run_times": {"this_calculation": ["VASP, r²SCAN single point, 17 runs (light settings): from 51 s (4 atoms, 9×9×9 k-mesh, spin-polarised) to 16 min (8 atoms, 512 k-points, spin-polarised) on 4 vCPUs, summing to 96 min.", "VASP, r²SCAN single point, 5 runs (spin-polarised): from 5.7 min to 45 min (both of those: 8 atoms, 512 k-points, light settings) on 16 vCPUs, summing to 1.7 h.", "The learned potential PET-OMat, finite-difference Hessian to precondition DFT's relaxation, 5 runs: from 7 s (4 atoms) to 11 s (8 atoms) on 4 vCPUs, summing to 48 s.", "VASP, r²SCAN relaxation (4 atoms, 432 k-points, spin-polarised, 2 steps): 2.1 min on 4 vCPUs (AMD EPYC).", "VASP, r²SCAN relaxation, 4 runs (spin-polarised): from 3.8 min (4 atoms, 13×13×13 k-mesh, 3 steps) to 29 min (16 atoms, 108 k-points, 3 steps) on 16 vCPUs, summing to 67 min.", "VASP, r²SCAN single point with band energies (4 atoms, 13×13×13 k-mesh, bands at 96 k-points, spin-polarised): 2.0 min on 16 vCPUs (Intel Xeon).", "Together these used 52 vCPU-hours."]}}], "notes_on_the_results": {"notes": ["By their coarse meshes of k-points, the list's energies can be several meV off.", "The polarisation is averaged over about 0.1 eV, and is negative since it favours the minority spin.", "This is the lowest state found from 17 collinear starts. The list's distances and energies, per Fe or Co atom, are from rougher runs with fewer k-points, on the structure relaxed from parallel spins. With the two compared states relaxed and with the full k-points, the best other state of short period lies 100 meV per Fe or Co atom higher. An order that turns over less often, as with two layers up and two down, lies closer to parallel spins, at +80 meV per Fe or Co atom with the full k-points, but isn't counted as the best other state. The list leaves out further states, from +194 up."]}}